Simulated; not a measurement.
{"formula": "KPbFe2Br8", "space_group": "C2/m", "property": "Bader charges", "method": {"name": "r²SCAN+U+rVV10 (U = 2.5 eV on Fe), with Bader's analysis of the density", "program": "our DFT code", "known_error": "In our tests on over 100 crystals, our DFT code's and VASP's mean charges of an element differed by 0.01 e in the median, and by about 0.3 e at most, in perchlorates, where our DFT code's match a calculation with all the electrons."}, "notes": ["A Bader charge is not an oxidation state: in a salt it's usually smaller, and in an alloy it also counts how the atoms share the space.", "Our own script averages the atoms' charges, and gives any maximum of the density on a bond between two like atoms of a non-metal or metalloid to those atoms.", "The values leave out spin–orbit coupling.", "The remaining notes are on the crystal's structure and ground state.", "In our tests on five chlorides and bromides, the gap in r²SCAN with a U was up to 1.5 eV too narrow.", "r²SCAN+U+rVV10 can choose the wrong magnetic order, or give one to a crystal that really has none."], "structure": {"cell": {"a": 10.715, "b": 7.81, "c": 9.831, "beta": 95.79}, "sites": [["K", "2a", 0, 0, 0], ["Pb", "2c", 0, 0, 0.5], ["Fe", "4i", 0.3939, 0, 0.7339], ["Br", "4i", 0.2798, 0, 0.5097], ["Br", "4i", 0.304, 0, 0.9429], ["Br", "8j", 0.0313, 0.2514, 0.7351]], "relaxed_in": "r²SCAN+U+rVV10 (U = 2.5 eV on Fe)", "starting_structure": "a calculated one from the Alexandria database"}, "values": {"mean_charges_e": {"K": 0.87, "Pb": 1.23, "Fe": 1.33, "Br": -0.6}, "mean_basin_volumes_Å3": {"K": 23.2, "Pb": 25.2, "Fe": 13.5, "Br": 39.8}}, "ground_state": {"method": "r²SCAN+U+rVV10", "program": "our DFT code", "energy_above_hull_meV_per_atom": 95, "magnetic_order": "antiferromagnetic"}, "notes_on_the_results": {"notes": ["The basins leave out 4% of the cell, where the density is under 0.001 electrons per bohr³."]}, "run_times": {"this_property": ["Our DFT code, r²SCAN+U+rVV10 single point with Bader charges (24 atoms, 128 k-points, spin-polarised): 7.8 min on 16 vCPUs (Intel Xeon)."]}}